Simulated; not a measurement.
{"formula": "CaScRuO6", "space_group": "P-31c", "property": "Bader charges", "method": {"name": "r²SCAN, with Bader's analysis of the density", "program": "our DFT code", "known_error": "In our tests on over 100 crystals, our DFT code's and VASP's mean charges of an element differed by 0.01 e in the median, and by about 0.3 e at most, in perchlorates, where our DFT code's match a calculation with all the electrons."}, "notes": ["A Bader charge is not an oxidation state: in a salt it's usually smaller, and in an alloy it also counts how the atoms share the space.", "Our own script averages the atoms' charges, and gives any maximum of the density on a bond between two like atoms of a non-metal or metalloid to those atoms.", "Electrons between the atoms, as in an electride, count as an atom's unless the density has a maximum there.", "The remaining notes are on the crystal's structure and ground state.", "Without a U, r²SCAN can turn an insulating oxide or halide with moments into a metal.", "r²SCAN can give a metal moments that are too large, or that the real one lacks, and can choose the wrong order."], "caution": "The crystal's structure or ground state is in some doubt; see the notes after the results.", "structure": {"cell": {"a": 5.239, "c": 9.797}, "sites": [["Ca", "2b", 0, 0, 0], ["Sc", "2c", "1/3", "2/3", 0.25], ["Ru", "2d", "2/3", "1/3", 0.25], ["O", "12i", 0.0291, 0.3781, 0.642]], "relaxed_in": "r²SCAN", "starting_structure": "a calculated one from the Alexandria database"}, "values": {"mean_charges_e": {"Ca": 1.66, "Sc": 2.09, "Ru": 2.39, "O": -1.02}, "mean_basin_volumes_Å3": {"Ca": 12.2, "Sc": 8.3, "Ru": 8.8, "O": 14.5}}, "ground_state": {"method": "r²SCAN", "program": "our DFT code", "energy_above_hull_meV_per_atom": 150, "magnetic_order": "ferromagnetic"}, "notes_on_the_results": {"notes": ["The remaining notes are on the crystal's structure and ground state.", "The Ru ions lie on a symmetry axis and, by a rough count from the net moment, may have their d level partly filled. Uniform strains that split it led to no clearly lower state, but no run started from a Jahn–Teller distortion that alternates from ion to ion. So r²SCAN could have missed a gap that needs such a distortion, or an order of the orbitals or charges.", "The ground state leaves out spin–orbit coupling, which is strong on Ru, and can change or remove the moments, and with them the order and any gap."]}, "run_times": {"this_property": ["Our DFT code, r²SCAN single point with Bader charges (18 atoms, 600 k-points, spin-polarised): 33 s on 16 vCPUs (AMD EPYC)."]}}